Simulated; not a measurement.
{"formula": "Zr5AlSn2", "space_group": "I4/mcm", "property": "surface energy and work function", "of": {"face": "(1 1 0)", "terminations": ["Zr2Sn2, with 2 Zr at 1.65 Å beneath it as cut", "2 Zr, with Sn at 0.95 Å beneath it as cut"]}, "method": {"name": "r²SCAN on a slab", "program": "dft", "known_error": "In our r²SCAN tests on four faces of Fe and Ni, work functions were 0.25 to 1.0 eV too low, and Fe's mean surface energy matched measurement; other magnets' are untested."}, "notes": ["The slab was started in the crystal's magnetic order, and no other was tried at the face.", "The surface stress is rough: in our test on one face of a metal, it went from 0.8 to 1.9 N/m with the mesh and the thickness.", "The cut breaks 22.7 Zr–Sn (2.95 to 3.24 Å) and 22.7 Zr–Zr (3.31 to 3.60 Å) bonds per nm², for the two new faces together.", "The slab's two sides differ, so its energy and stress are their means, and any pair of numbers is in the order of the terminations.", "The slab is bare and stoichiometric. A learned potential (PET-OMat) chose its cut and starting positions, from which r²SCAN relaxed it, with its middle held. A reconstruction may have been missed, and no other thickness was tried.", "The values leave out spin–orbit coupling."], "caution": "The crystal's structure or ground state is in some doubt; see the notes after the results.", "values": {"mean_surface_energy_J_per_m2": 1.59, "work_function_eV": [4.14, 3.59], "mean_tensile_surface_stress_averaged_over_directions_N_per_m": 1.7, "outer_atoms_move_out_from_slab_middle_A": [{"Zr": -0.16, "Sn": -0.03}, {"Zr": -0.13}]}, "structure": {"cell": {"a": 11.233, "c": 5.538}, "sites": [["Zr", "4b", 0, 0.5, 0.25], ["Zr", "16k", 0.077, 0.2146, 0], ["Al", "4a", 0, 0, 0.25], ["Sn", "8h", 0.1637, 0.6637, 0]], "relaxed_in": "r²SCAN", "starting_structure": "a calculated one from the Materials Cloud three-dimensional crystals database, as copied in the data set Massive Atomic Diversity", "slab": {"atoms": 32, "thickness_A": 15.9, "surface_cell": {"a": 5.54, "b": 8.41, "gamma": 70.8}}}, "ground_state": {"method": "r²SCAN", "program": "dft", "energy_above_hull_meV_per_atom": 0, "magnetic_order": "ferromagnetic", "kind_of_order_is_decided_in_this_method": false}, "notes_on_the_results": {"notes": ["The remaining notes are on the crystal's structure and ground state.", "The magnetic order is undecided, since the lowest states are too close to rank with confidence. DFT often gives a metal weak moments that the real one lacks, so this one's may not be real."]}, "run_times": {"this_property": ["The learned potential PET-OMat, first guess at the structure, which DFT may not use (16 atoms): 9 s on 4 vCPUs (Intel Xeon).", "The learned potential PET-OMat, screening and relaxations of candidate slabs, 4 runs (at most 96 atoms): from 67 s (1 face) to 2.9 min (12 faces) on 16 vCPUs (AMD EPYC), summing to 6.6 min.", "r²SCAN relaxation in a fixed cell (32 atoms, 28 k-points, spin-polarised, cell with vacuum, 6 steps): 2.1 min on 16 vCPUs (Intel Xeon 6975P-C).", "r²SCAN relaxation in a fixed cell (32 atoms, 49 k-points, spin-polarised, cell with vacuum, 4 steps): 9 s on one H100 GPU.", "r²SCAN single point, 4 runs (spin-polarised): from 3.9 min (32 atoms, 50 k-points, cell with vacuum) to 17 min (16 atoms, 900 k-points) on 4 vCPUs, summing to 39 min.", "r²SCAN single point (48 atoms, 49 k-points, spin-polarised, cell with vacuum): 17 s on one H100 GPU.", "r²SCAN single point (16 atoms, 686 k-points, spin-polarised): 3.0 min on 16 vCPUs (Intel Xeon).", "r²SCAN relaxation in a fixed cell (48 atoms, 25 k-points, spin-polarised, cell with vacuum, 5 steps): 16 s on one H100 GPU.", "Together these used 5.7 vCPU-hours and 42 s of an H100.", "These runs were for 3 cuts of its faces together."]}}